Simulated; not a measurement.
{"formula": "YCuSeS", "space_group": "P3m1", "property": "infrared spectrum", "method": {"name": "r²SCAN, from the harmonic vibrations at Γ and the Born charges", "program": "dft", "known_error": "In our tests of r²SCAN on 200 measured infrared and Raman lines of 41 crystals, half of the frequencies were within 1.6% and nine in ten within 7%, soft ones worst, but no intensity was compared with a measurement."}, "notes": ["By symmetry, the optical modes are 3A1 + 3E, seen in both Raman and infrared spectra.", "Only a few kinds of bond are examined in naming a mode's motion, so it may also stretch others.", "The lines are at their harmonic, transverse frequencies. Stability away from Γ wasn't calculated. Intensities are areas, averaged over directions and for a mole of the formula as it's written. A relative one has the largest as 100. Brackets give the direction of the field that is absorbed. Only the main shares of the kinetic energy are given.", "The remaining notes are on the crystal's structure and ground state.", "r²SCAN puts Cu's and Ag's filled d levels too high, so such a compound's gap is typically 0.6 to 1.1 eV too narrow, and can close."], "structure": {"cell": {"a": 4.033, "c": 6.194}, "sites": [["Y", "1a", 0, 0, 0], ["Cu", "1b", "1/3", "2/3", 0.413], ["Se", "1c", "2/3", "1/3", 0.2867], ["S", "1b", "1/3", "2/3", 0.7812]], "relaxed_in": "r²SCAN", "starting_structure": "a calculated one, made by putting other elements into a structure from the Materials Project or the Crystallography Open Database and relaxing it with the learned potential PET-OMat"}, "values": {"infrared_active_lines": 6, "strongest_line_cm-1": 227, "its_intensity_km_per_mol": 609, "total_intensity_km_per_mol": 1277, "highest_polar_longitudinal_frequency_cm-1": 345, "lines": [{"frequency_cm-1": 85, "symmetry": "E (⊥ c)", "relative_intensity": 4, "raman_active": true, "kinetic_energy": "Cu 50%, Y 36%"}, {"frequency_cm-1": 139, "symmetry": "A1 (∥ c)", "relative_intensity": 1, "raman_active": true, "kinetic_energy": "Cu 63%, Se 34%"}, {"frequency_cm-1": 164, "symmetry": "E (⊥ c)", "relative_intensity": 59, "raman_active": true, "kinetic_energy": "Se 64%, Cu 25%"}, {"frequency_cm-1": 190, "symmetry": "A1 (∥ c)", "relative_intensity": 14, "raman_active": true, "kinetic_energy": "Y 57%, Se 35%"}, {"frequency_cm-1": 227, "symmetry": "E (⊥ c)", "relative_intensity": 100, "raman_active": true, "kinetic_energy": "S 78%, Y 20%"}, {"frequency_cm-1": 321, "symmetry": "A1 (∥ c)", "relative_intensity": 32, "raman_active": true, "kinetic_energy": "S 87%", "motion": "stretches Cu–S"}]}, "ground_state": {"method": "r²SCAN", "program": "dft", "energy_above_hull_meV_per_atom": 3, "magnetic_order": "none"}, "notes_on_the_results": {"notes": ["The Born charges, as means over directions and each element's atoms, are 3.89 for Y, 0.78 for Cu, −2.23 for Se and −2.44 for S. A line's dipole needn't follow from the mean Born charges, since their principal values run from −2.60 to −1.51 for Se."]}, "run_times": {"this_property": ["r²SCAN DFPT Γ-point phonons, permittivity and Born charges with their ground state (4 atoms, 240 k-points, further k-points of its own for the field's response): 62 s on 4 vCPUs (Intel Xeon)."]}}